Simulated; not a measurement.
{"formula": "NbIrSe4", "space_group": "Cm", "property": "second-order optical susceptibility", "method": {"name": "r²SCAN perturbation theory to third order, for the electrons at low frequency with the ions held, on the structure from r²SCAN+rVV10", "program": "The DFT code, with our own scripts for the figures over directions", "known_error": "The error of these figures isn't known, since our tests against measurement counted no such run."}, "notes": ["The response has local fields but no excitons, and keeps r²SCAN's own gap, which is about 0.4 eV on its k-mesh, though a mesh can miss the band edges.", "The values leave out spin–orbit coupling."], "caution": "Some of these results are doubtful; see the notes after them.", "structure": {"cell": {"a": 13.208, "b": 3.598, "c": 5.873, "beta": 109.68}, "sites": [["Ir", "2a", 0, 0, 0], ["Nb", "2a", 0.49, 0, 0.5967], ["Se", "2a", 0.1034, 0, 0.4494], ["Se", "2a", 0.3927, 0, 0.1084], ["Se", "2a", 0.6344, 0, 0.9905], ["Se", "2a", 0.8526, 0, 0.5953]], "relaxed_in": "r²SCAN+rVV10", "starting_structure": "a calculated one from the Alexandria database"}, "values": {"powder_d_pm_per_V": null, "largest_d_with_pump_and_harmonic_polarised_alike_pm_per_V": null}, "ground_state": {"method": "r²SCAN+rVV10", "program": "dft", "energy_above_hull_meV_per_atom": 10, "magnetic_order": "none"}, "notes_on_the_results": {"notes": ["Those differ slightly, which adds to the error of any difference between the runs, and can by itself fail a check.", "This run failed a check, so its figures are only in these notes, as calculated, and aren't given as values. In r²SCAN+rVV10 the least direct gap is only 0.49 eV, under our limit of 0.7 eV, below which a response of third order depends strongly on the gap, and may not be converged.", "d = χ⁽²⁾/2 in pm/V, with x along a, y along b and z normal to both: d₃₂ = −627, d₁₂ = +527, d₃₁ = −194, d₁₁ = +194, d₃₃ = +27.7, d₁₃ = +26.9, and symmetry gives the rest.", "Kurtz and Perry's root mean square over orientations, as for a powder, is 575 pm/V. With the pump and its harmonic polarised alike, d reaches 1004 pm/V, at θ = 65° from z and φ = 119° from x.", "The electrons' refractive index at low frequency is 3.073 for light polarised at θ = 67° from z and φ = 0° from x; 3.870 at θ = 23° from z and φ = 180° from x; 4.691 along b (x lies along a, and z is normal to a and b). Miller's ratio, the powder's d over the cube of the mean susceptibility of 14.5, is 0.190 pm/V. The run bounds its own numerical error at 0.96 pm/V in an entry of d.", "The remaining notes are on the crystal's structure and ground state.", "The crystal lies 10 meV per atom above another structure of this formula, one built by analogy with a form of NbIrTe₄, in space group Pmn2_1.", "In r²SCAN+rVV10, a gap as narrow as this crystal's is often half the real one, or less."]}, "run_times": {"this_property": ["r²SCAN DFPT Raman tensors and χ⁽²⁾ with their ground state (6 atoms, 196 k-points, 2,560-point non-uniform k-mesh for the field's response in a reduced basis): 3.0 h on 16 vCPUs (Intel Xeon).", "r²SCAN DFPT Raman tensors and χ⁽²⁾ with their ground state (6 atoms, 486 k-points, 5,733-point k-mesh for the density and further k-points of its own for the field's response): 23 min on 32 vCPUs (Intel Xeon).", "Together these used 60 vCPU-hours."]}}